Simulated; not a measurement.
{"film": "amorphous Ga–Zn oxide (Ga:Zn = 1:5)", "defect": "one added H", "method": "Plane-wave PAW DFT in VASP 6.6.1, with the potentials In_d, Ga_d_GW, Zn, O and H, at 450 eV, in a periodic amorphous cell of about 72 metal atoms, made self-consistent at the one k-point (¼, ¼, ¼). Each run begins with a rough one in PBEsol, which in a charged cell gives a BRMIX warning, as it starts from neutral atoms. Every run is a single point at a structure that r²SCAN relaxed in our DFT code, in a cell that a learned potential had quenched. A defect's structure is a minimum from a search about one site. It needn't be the lowest there, nor its charge the stable one. The cell has one defect for about 100 O, and a uniform background cancels any charge. Its O are matched to the perfect film's by the least movement, which also names any vacant site, and a distance from the defect is from the nearest of that site and its H. r²SCAN and LAK are meta-GGAs, and HSE06 is a screened hybrid. A shift is a core electron's binding energy, as XPS sees it, less its element's mean in the perfect cell. An initial-state shift has no hole, and is that of the depth of r²SCAN's 1s level, for the metals too. A shift with the hole comes from the cost in total energy of taking an electron from one atom's O 1s, In 3d, Ga 2p or Zn 2p shell and out of the cell, while the valence electrons relax, without spin, and the atoms and the other core electrons are held. That cost less the 1s level's depth is set against its mean over eight O, or two atoms of that metal, drawn at random from the perfect cell, and the difference is added to the initial-state shift. A defect's cell is aligned with the perfect one on the levels of the half of the atoms that lie furthest from the defect. The atoms described are any hydroxyl's O, the nearest metal to any H on metal and, where electrons are trapped, the nearby metal or pair of metals whose spheres gain most s electrons in r²SCAN. Beside an H, those must also match the metals that hold the electrons in our DFT code. If that leaves no O or no metal, the most changed one is added, which is that within 4 Å whose 1s level the defect moves most, up or down. In, Ga and Zn count as bonded to O within 2.65, 2.35 and 2.5 Å, and to H within 2.45, 2.2 and 2.25, and H to O within 1.3.", "film's_making": "The film is modelled by 7 cubic, periodic and stoichiometric cells of 150 atoms, with no surface and no hydrogen of their own. A learned potential cooled each from a melt, at 30 K/ps from 1,900 to 700 K, at no pressure. Most compositions were cooled more slowly, but those like this one then tend to crystallise. 1 more of this film's cells was dropped for beginning to crystallise. r²SCAN relaxed the cells to zero pressure, though a cube keeps a shear stress of about 1 GPa, and aged them: it put a vacancy (neutral, and +2) or a proton at each O, or a hydride beside each metal atom, relaxed, undid that and relaxed again, and kept any form that was over 0.04 eV lower with no O–O or metal–metal bond. A wider search can still find lower ones. A sputtered or ALD film isn't made so, and its structure may differ.", "known_errors": "An initial-state shift can have the wrong sign beside a defect: in our first 450 or so defects, r²SCAN's hole added 0.4 to 1.0 eV at a hydroxyl, and took 0.3 to 1.0 eV from a metal with trapped electrons, 0.2 ± 0.1 from a hydride's metal and 0.1 ± 0.2 from an O beside a vacancy. Beside a charged defect that was alone, with no free carriers, the shifts would be roughly 0.2 eV higher for each positive charge and lower for each negative one, which can be 100% of them, and that isn't added. The few drawn atoms leave the zero of the shifts with a hole unsure by about 0.04 eV, or 8% of a shift of 0.5 eV. In five defects' cells, a cutoff of 600 eV or four k-points moved r²SCAN's shifts by at most 0.01 eV, or 2% of their mean size. Between gases, such shifts were within about 5% of those of PySCF with all electrons, though each metal had only two or three gases. No larger cell was tried, and no second code has repeated a film.", "lab_check": "Against hydroxyls' measured O 1s shifts in eight crystalline hydroxides and oxyhydroxides, r²SCAN's were 14% (0.16 eV) off on average, mostly too small, which passes our bar of 25%. LAK's and HSE06's were 12% off. In amorphous InGaZnO₄, ZnGa₂O₄ and ZnAl₂O₄, seven separations of O 1s from a metal's line, less the same in that metal's own oxide, were 92% (0.23 eV) off in r²SCAN, which misses that bar, though the sources themselves scatter by 0.1 to 0.3 eV. The shifts of metal–metal bonds in GaSe and InSe had the right sign and were 33% too small, but are too few for a test. No shift at a vacancy or a hydride was checked.", "series": "XPS shifts: added H atoms in amorphous Ga–Zn oxide (Ga:Zn = 1:5)", "cell": {"name": "cell 4, site 141", "atoms_with_no_defect": "Ga12 Zn60 O78", "side_Å": 12.46, "film's_density_g/cm³": 5.27}, "charge": "−1", "hydrogen_is": "H on metal", "atoms_within_4_Å_of_the_defect_or_described_below,_by_their_numbers_in_this_cell,_xyz_in_Å": "H 150: 0.00 0.00 0.00; Zn 67: -0.08 1.07 -1.15; Zn 14: 0.95 -1.36 0.14; O 126: -0.27 -1.99 1.56; O 147: 1.83 1.44 1.32; Zn 46: -1.79 -2.11 0.44; O 90: -1.81 1.97 -0.99; O 79: 1.34 -1.92 -1.65; O 78: -0.99 0.76 2.63; O 86: -0.01 0.50 -3.03; O 120: -1.77 -2.00 -1.52; Zn 71: -0.36 -1.37 -2.75; O 141: 0.97 2.67 -1.31; Zn 56: 0.33 2.18 2.28; Ga 9: -0.45 -0.96 3.07; O 116: 2.71 -1.44 1.11; Ga 5: 2.37 -0.04 2.29; O 91: -3.26 -0.63 0.29; Ga 4: -3.24 1.12 -0.28; Zn 60: 2.27 3.00 0.04; O 96: 1.32 -0.80 3.64", "about_this_form": ["This form came from a search for H on metal, which usually isn't the lowest at this charge: in r²SCAN a hydroxyl beside a metal–metal bond is often lower.", "The film doesn't go back once this defect is undone, so its changes include a lasting rearrangement."], "atoms": [{"line": "O 1s of atom 147", "is": "the most changed O within 4 Å", "neighbours_(and_how_many_O_each_metal_has)": "Ga at 1.85 Å (4 O), Zn at 1.93 Å (4 O), Zn at 2.08 Å (4 O)", "from_the_defect_Å": 2.67, "in_the_perfect_film": "Ga at 1.88 Å (4 O), Zn at 1.97 Å (4 O), Zn at 2.21 Å (4 O), Zn at 2.34 Å (4 O)", "moved_from_there_Å": 0.57, "initial-state_shift_in_r²SCAN_eV": -0.29, "of_which_the_change_from_the_perfect_film_eV": -0.53, "shift_with_the_hole_eV": {"r²SCAN": -0.27, "LAK": -0.27, "HSE06": -0.26}}, {"line": "Zn 2p of atom 67", "is": "the nearest metal to an H on metal", "neighbours": "O at 1.92, 1.95 and 1.96 Å; H at 1.57 Å; nearest metal Zn at 2.93 Å", "from_the_defect_Å": 1.57, "in_the_perfect_film": "O at 1.90, 1.92, 1.98 and 2.34 Å; nearest metal Ga at 2.99 Å", "moved_from_there_Å": 0.29, "initial-state_shift_in_r²SCAN_eV": -0.09, "of_which_the_change_from_the_perfect_film_eV": -0.05, "shift_with_the_hole_eV": {"r²SCAN": -0.36, "LAK": -0.43, "HSE06": -0.42}}], "other_atoms_within_4_Å": {"columns": "the atom (and its neighbours), its distance from the defect in Å, its initial-state shift in r²SCAN, and the change in that from the perfect film, in eV", "rows": ["Zn 14 (3 O and 1 H, was 4 O) 1.67 0.46 0.31", "O 126 (GaZn2) 2.54 -0.25 -0.07", "Zn 46 (4 O) 2.80 -0.20 0.23", "O 90 (GaZn2) 2.85 -0.47 0.00", "O 79 (Zn4) 2.86 0.15 -0.04", "O 78 (Ga2Zn) 2.91 -0.09 0.09", "O 86 (Zn4) 3.07 -0.27 -0.03", "O 120 (Zn4) 3.07 -0.04 0.06", "Zn 71 (4 O) 3.09 -0.07 0.07", "O 141 (GaZn2) 3.13 -0.41 0.00", "Zn 56 (4 O) 3.18 -0.18 -0.09", "Ga 9 (4 O) 3.25 -0.15 0.05", "O 116 (Ga2Zn) 3.26 0.50 0.37", "Ga 5 (4 O) 3.30 0.21 0.02", "O 91 (GaZn3) 3.34 0.45 0.13", "Ga 4 (4 O) 3.44 0.10 0.09", "Zn 60 (4 O) 3.76 0.23 -0.23", "O 96 (Ga2Zn) 3.95 0.13 0.10"]}, "initial-state_shifts_in_r²SCAN_of_the_cell's_78_O": {"mean_change_from_the_perfect_film_of_the_11_within_4_Å_eV": 0.01, "greatest_eV": {"here": 0.68, "at_the_same_sites_in_the_perfect_film": 0.91}, "number_over_+0.8_eV": {"here": 0, "at_the_same_sites_in_the_perfect_film": 1}}, "rough_addition_to_the_shifts_beside_the_defect_if_it_were_alone,_with_no_background_or_free_carriers,_as_a_point_charge_in_the_film's_calculated_static_permittivity_eV": -0.24, "mean_seconds_for_one_hole_on_16_vCPUs,_with_the_last_two_starting_from_r²SCAN's_orbitals": {"the start in PBEsol": 200, "r²SCAN": 234, "LAK": 236, "HSE06": 2262}, "run_times": ["r²SCAN ground state, with core levels and field gradients, in VASP, 2 runs (150 to 151 atoms): 441 to 489 s each on 16 vCPUs (AMD EPYC, Intel Xeon).", "single points with a core hole in r²SCAN, then LAK, then HSE06, in VASP, 2 runs (151 atoms): 2,409 to 3,459 s each on 16 vCPUs (AMD EPYC, Intel Xeon).", "LAK ground state, with core levels and field gradients, in VASP (151 atoms): 405 s on 16 vCPUs (AMD EPYC).", "HSE06 ground state, with core levels and field gradients, in VASP (151 atoms): 2,482 s on 16 vCPUs (AMD EPYC)."]}